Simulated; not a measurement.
{"formula": "VWMo", "space_group": "Amm2", "property": "optical response and colour of a metal", "method": {"name": "r²SCAN", "program": "dft", "known_error": "In our tests on 21 metals, its reflectance near 633 nm missed the measured one by 4 percentage points in the median, but by 19 to 28 in copper, TiN and AuAl₂, and in an earlier test by 38 in VN."}, "notes": ["The spectrum is that of independent particles, without local fields or spin–orbit coupling. The free electrons' damping isn't calculated, but taken as 0.1 eV. The transitions between bands are smeared by 0.1 eV, and their lifetimes, which would smooth peaks and dips, are left out.", "A reflectance is a flat surface's at normal incidence, and the colour is that of its mirror reflection in daylight. They and ε are means over polarisations. The film is free-standing and has that mean ε, and the sunlight is AM1.5G. The sphere is far smaller than the wavelength, and a value for a range is a mean over photon energy.", "The lowest plasmon is taken as the first energy at which ε₁ rises through zero with an ε₂ under 2, or under 5 if that zero is sharp. The strongest peak of energy loss can lie far higher. Over 8 eV ε₁ often grazes zero, so the plasmon can be many eV wide, and another zero could have counted. Its energy hasn't been tested against measurement."], "caution": "The crystal's structure or ground state is in some doubt; see the notes after the results.", "structure": {"cell": {"a": 4.398, "b": 4.375, "c": 9.291}, "sites": [["V", "2a", 0, 0, 0], ["V", "2b", 0.5, 0, 0.1647], ["W", "2a", 0, 0, 0.3316], ["W", "2a", 0, 0, 0.6654], ["Mo", "2b", 0.5, 0, 0.499], ["Mo", "2b", 0.5, 0, 0.8341]], "relaxed_in": "r²SCAN", "starting_structure": "a calculated one from the Alexandria database"}, "values": {"unscreened_plasma_energy_of_free_electrons_eV": 6.26, "least_unscreened_plasma_energy_over_polarisations_eV": 5.91, "polarisation_of_plasmon_and_onset": "none, as they are those of the mean ε", "lowest_plasmon_eV": 10.92, "interband_onset_eV": null, "reflectance_percent": {"450 nm": 56, "550 nm": 57, "633 nm": 59, "650 nm": 60}, "permittivity_at_633_nm": {"ε1": -1.3, "ε2": 26}, "interband_ε2": {"0.5 eV": 79, "0.75 eV": 49, "1 eV": 39, "1.25 eV": 38, "1.5 eV": 32, "2 eV": 26, "3 eV": 20, "5 eV": 19}, "plasmonic_quality_−ε1/ε2_at_633_nm": 0.05, "colour_CIELAB": {"L*": 80, "a*": 0, "b*": 1, "C*": 1}, "sunlight_absorbed_by_an_opaque_piece_percent": 35, "daylight_through_a_10_nm_film_percent": 17, "width_of_hyperbolic_range_eV": 0.0, "absorption_of_a_small_sphere_in_water_um2_per_um3": {"400 to 700 nm": 11, "700 to 1350 nm": 3.9}, "mean_interband_ε2_from_800_to_2500_nm": 44}, "ground_state": {"method": "r²SCAN", "program": "dft", "energy_above_hull_meV_per_atom": 10, "magnetic_order": "none"}, "notes_on_the_results": {"notes": ["The free electrons' plasma energy is 6.26 eV (6.4 along a, 6.5 along b and 5.9 along c). The mean ε₁ first rises through zero at 2.07 eV, but with an ε₂ of 26 that is too damped to count as a plasmon. The lowest zero that is sharp, or has little loss, is the plasmon at 10.92 eV.", "Up to 8 eV, the mean ε₂ of the transitions between bands has a local peak of 26 at 4.2 eV. It is already over 1 at 0.3 eV, the lowest energy that is looked at, so no onset is given. A clear window, in which it stays under 1 just above the plasmon, is looked for only where the plasmon lies under 5 eV.", "At 633 nm, depending on the polarisation, it reflects 58% along a, 59% along b and 60% along c, a contrast of 3 points by the unrounded values.", "The absorption of a small sphere of it in water has no strong, clear peak between 0.5 and 5 eV, but rises to 25 μm² per μm³ by 5 eV. The sphere's plasmon needs ε₁ near −3.5 and a small ε₂.", "From 1.99 eV to 2.24 eV, ε₁ is negative for one polarisation and positive for another, and that is the widest of several such stretches. But to count as hyperbolic it has to be larger in size than ε₂ in both, and no such range is 0.05 eV wide. Within that stretch it comes nearest at 2.11 eV, where ε is 1.3 + 25i along a, 0.95 + 27i along b and −1.3 + 26i along c.", "The remaining notes are on the crystal's structure and ground state.", "Another structure of this formula, one from OQMD in space group I4mm, lies 10 meV per atom below the crystal."]}, "run_times": {"this_property": ["r²SCAN single point with independent-particle optics (6 atoms, 720 k-points, 360-point k-mesh for the optics, 101 bands, k·p interpolation between the k-points): 2.4 min on 4 vCPUs (Intel Xeon)."]}}